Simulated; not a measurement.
{"material": "Rh(111) on MoSi₂(101) (molybdenum disilicide structure)", "family": "metal films on ceramics with which they would react", "design": {"metal": "Rh(111)", "substrate": "MoSi2(101)"}, "interface": "Rh(111) on MoSi₂(101) (molybdenum disilicide structure)", "metal_structure": "fcc", "model": "A clean film on a clean face, at 0 K. It is strained to a common cell with at least six of its atoms to a layer, and never to a smaller one or a multiple of that, even where the two lattices match, so it usually meets the face at many different sites. The work of adhesion is the work to part them, or twice the metal's surface energy if that is less. The contact angle follows from it by the Young–Dupré equation.", "method": "r²SCAN+rVV10 with PAW at 450 eV, in the DFT code. The learned potential PET-MAD searched for the face's reconstruction and the film's placing, and DFT relaxed the lowest that it found, with the ceramic's lower half held and the film's outer layers rigid. There is no dipole correction. Each material's crystal and surface energy, and an insulator's band edges, were calculated once beforehand, and aren't among this design's timed runs.", "check_against_measurements": {"summary": "This method failed its check. On 45 pairs that would react, changes in the work of adhesion were 1.3 J/m² from those of liquid drops, mostly read at second hand, where 0.45 was allowed and predicting none gives 0.94. Under half of the large changes had the right sign. The drops' works were divided by 0.78, for temperature. A real drop lies on the products of its reaction, while this film lies on the unreacted crystal. The angle was not scored, and the height and any barrier are unchecked.", "properties": {}}, "work_of_adhesion_J_per_m2": 4.64, "work_to_part_J_per_m2": 4.64, "work_to_part_before_sides_relax_J_per_m2": 5.05, "work_to_part_by_PET_MAD_J_per_m2": 4.06, "given_back_as_sides_relax_J_per_m2": {"film": 0.23, "ceramic": 0.18}, "contact_angle_degrees": 42, "metal_surface_energy_J_per_m2": 2.67, "ceramic_surface_energy_mean_of_both_faces_J_per_m2": 2.61, "first_layer_above_highest_ceramic_atom_angstrom": 1.75, "first_layer_to_nearest_ceramic_atom": {"Rh–Si": {"least_angstrom": 2.2, "mean_angstrom": 2.35, "film_atoms": 13, "film_atoms_near_the_least": 12, "near_means_within_angstrom": 0.35}, "Rh–Mo": {"least_angstrom": 2.75, "mean_angstrom": 3.02, "film_atoms": 13, "film_atoms_near_the_least": 9, "near_means_within_angstrom": 0.35}}, "in_the_top_angstrom_of_a_cell_of_the_bare_face": "1 Si and 1 Mo", "area_angstrom2": 80.9, "film_principal_strains": [0.0302, -0.0274], "angle_as_laid_between_film_shortest_in_plane_bond_and_face_shortest_repeat_degrees": 20.7, "k_mesh": [6, 2, 1], "crystals": ["MoSi₂ is indexed in I4/mmm, with a = 3.197 Å, c = 7.811 Å, as DFT relaxed it. It started from the Crystallography Open Database's entry 1010282, which PET-MAD relaxed first."], "structure_relaxed_by_PET_MAD": {"cell_angstrom": [[-3.38, 2.989, 0.0], [-13.554, -11.958, 0.0], [0.0, 0.0, 27.039]], "elements": ["Si", "Si", "Si", "Si", "Si", "Si", "Mo", "Mo", "Mo", "Mo", "Mo", "Mo", "Si", "Si", "Si", "Si", "Si", "Si", "Si", "Si", "Si", "Si", "Si", "Si", "Mo", "Mo", "Mo", "Mo", "Mo", "Mo", "Si", "Si", "Si", "Si", "Si", "Si", "Si", "Si", "Si", "Si", "Si", "Si", "Mo", "Mo", "Mo", "Mo", "Mo", "Mo", "Si", "Si", "Si", "Si", "Si", "Si", "Rh", "Rh", "Rh", "Rh", "Rh", "Rh", "Rh", "Rh", "Rh", "Rh", "Rh", "Rh", "Rh", "Rh", "Rh", "Rh", "Rh", "Rh", "Rh", "Rh", "Rh", "Rh", "Rh", "Rh", "Rh", "Rh", "Rh", "Rh", "Rh", "Rh", "Rh", "Rh", "Rh", "Rh", "Rh", "Rh", "Rh", "Rh", "Rh", "Rh", "Rh", "Rh", "Rh", "Rh", "Rh", "Rh", "Rh", "Rh", "Rh", "Rh", "Rh", "Rh"], "positions_angstrom": [[-12.334, -10.71, 5.5], [-10.069, -4.731, 5.5], [-11.201, -7.721, 5.5], [-5.556, -4.731, 5.5], [-3.292, 1.248, 5.5], [-4.424, -1.742, 5.5], [-13.496, -6.853, 6.389], [-7.851, -3.863, 6.389], [-8.983, -6.853, 6.389], [-6.719, -0.874, 6.389], [-14.628, -9.842, 6.389], [-2.206, -0.874, 6.389], [-12.416, -8.97, 7.295], [-10.152, -2.992, 7.295], [-11.284, -5.981, 7.295], [-5.639, -2.992, 7.295], [-16.929, -8.97, 7.295], [-4.507, -0.002, 7.295], [-14.665, -8.119, 8.276], [-9.02, -5.129, 8.276], [-10.152, -8.119, 8.276], [-7.888, -2.14, 8.276], [-2.243, 0.85, 8.276], [-3.375, -2.14, 8.276], [-12.406, -7.266, 9.281], [-6.761, -4.276, 9.281], [-11.273, -4.276, 9.281], [-5.628, -1.287, 9.281], [-13.538, -10.255, 9.281], [-4.496, 1.703, 9.281], [-11.287, -9.394, 10.239], [-9.035, -3.416, 10.302], [-10.18, -6.399, 10.298], [-4.499, -3.4, 10.322], [-15.814, -9.406, 10.255], [-3.378, -0.435, 10.299], [-13.557, -8.553, 11.132], [-7.899, -5.552, 11.236], [-12.421, -5.59, 11.288], [-6.724, -2.595, 11.28], [-1.088, 0.428, 11.21], [-5.577, 0.455, 11.322], [-12.438, -10.624, 12.144], [-10.225, -4.676, 12.22], [-11.339, -7.763, 12.209], [-5.648, -4.73, 12.274], [-3.307, 1.288, 12.193], [-4.479, -1.675, 12.303], [-13.594, -7.057, 13.078], [-7.943, -3.978, 13.181], [-9.228, -6.741, 13.098], [-6.82, -0.908, 13.113], [-14.615, -9.645, 13.111], [-2.002, -0.679, 13.195], [-20.151, -10.044, 15.038], [-20.856, -7.482, 14.95], [-18.258, -7.97, 14.957], [-21.903, -12.028, 14.751], [-22.604, -9.518, 15.033], [-23.652, -14.14, 14.913], [-24.457, -11.504, 14.918], [-25.368, -16.26, 15.095], [-26.247, -13.722, 14.937], [-30.626, -15.208, 15.132], [-28.026, -15.723, 14.8], [-32.503, -17.342, 14.917], [-29.818, -17.804, 14.618], [-21.15, -8.941, 17.234], [-18.571, -9.439, 17.22], [-19.344, -6.882, 17.162], [-22.994, -11.048, 17.177], [-20.399, -11.518, 17.201], [-24.797, -13.101, 17.173], [-25.594, -10.564, 17.173], [-26.629, -15.182, 17.188], [-27.373, -12.62, 17.221], [-28.499, -17.222, 17.179], [-29.232, -14.722, 17.254], [-30.302, -19.303, 17.146], [-31.088, -16.794, 17.162], [-22.313, -7.945, 19.352], [-19.71, -8.405, 19.352], [-17.107, -8.864, 19.352], [-24.138, -10.014, 19.352], [-21.535, -10.474, 19.352], [-25.963, -12.084, 19.352], [-23.36, -12.544, 19.352], [-27.789, -14.154, 19.352], [-25.186, -14.614, 19.352], [-29.614, -16.223, 19.352], [-27.011, -16.683, 19.352], [-31.439, -18.293, 19.352], [-28.836, -18.753, 19.352], [-20.059, -9.938, 21.539], [-20.837, -7.408, 21.539], [-18.234, -7.868, 21.539], [-21.884, -12.007, 21.539], [-22.662, -9.478, 21.539], [-23.71, -14.077, 21.539], [-24.487, -11.547, 21.539], [-25.535, -16.147, 21.539], [-26.313, -13.617, 21.539], [-30.741, -15.227, 21.539], [-28.138, -15.687, 21.539], [-32.566, -17.296, 21.539], [-29.963, -17.756, 21.539]]}, "structure_relaxed_by_DFT": {"cell_angstrom": [[-3.38, 2.989, 0.0], [-13.554, -11.958, 0.0], [0.0, 0.0, 27.039]], "elements": ["Si", "Si", "Si", "Si", "Si", "Si", "Mo", "Mo", "Mo", "Mo", "Mo", "Mo", "Si", "Si", "Si", "Si", "Si", "Si", "Si", "Si", "Si", "Si", "Si", "Si", "Mo", "Mo", "Mo", "Mo", "Mo", "Mo", "Si", "Si", "Si", "Si", "Si", "Si", "Si", "Si", "Si", "Si", "Si", "Si", "Mo", "Mo", "Mo", "Mo", "Mo", "Mo", "Si", "Si", "Si", "Si", "Si", "Si", "Rh", "Rh", "Rh", "Rh", "Rh", "Rh", "Rh", "Rh", "Rh", "Rh", "Rh", "Rh", "Rh", "Rh", "Rh", "Rh", "Rh", "Rh", "Rh", "Rh", "Rh", "Rh", "Rh", "Rh", "Rh", "Rh", "Rh", "Rh", "Rh", "Rh", "Rh", "Rh", "Rh", "Rh", "Rh", "Rh", "Rh", "Rh", "Rh", "Rh", "Rh", "Rh", "Rh", "Rh", "Rh", "Rh", "Rh", "Rh", "Rh", "Rh", "Rh", "Rh"], "positions_angstrom": [[-12.334, -10.71, 5.5], [-10.069, -4.731, 5.5], [-11.201, -7.721, 5.5], [-5.556, -4.731, 5.5], [-3.292, 1.248, 5.5], [-4.424, -1.742, 5.5], [-13.496, -6.853, 6.389], [-7.851, -3.863, 6.389], [-8.983, -6.853, 6.389], [-6.719, -0.874, 6.389], [-14.628, -9.842, 6.389], [-2.206, -0.874, 6.389], [-12.416, -8.97, 7.295], [-10.152, -2.992, 7.295], [-11.284, -5.981, 7.295], [-5.639, -2.992, 7.295], [-16.929, -8.97, 7.295], [-4.507, -0.002, 7.295], [-14.665, -8.119, 8.276], [-9.02, -5.129, 8.276], [-10.152, -8.119, 8.276], [-7.888, -2.14, 8.276], [-2.243, 0.85, 8.276], [-3.375, -2.14, 8.276], [-12.406, -7.266, 9.281], [-6.761, -4.276, 9.281], [-11.273, -4.276, 9.281], [-5.628, -1.287, 9.281], [-13.538, -10.255, 9.281], [-4.496, 1.703, 9.281], [-11.286, -9.398, 10.225], [-9.032, -3.418, 10.289], [-10.177, -6.405, 10.288], [-4.507, -3.4, 10.31], [-15.809, -9.412, 10.245], [-3.369, -0.435, 10.291], [-13.565, -8.553, 11.127], [-7.919, -5.551, 11.209], [-12.434, -5.604, 11.263], [-6.739, -2.59, 11.262], [-1.085, 0.443, 11.204], [-5.591, 0.455, 11.283], [-12.454, -10.615, 12.122], [-10.252, -4.663, 12.204], [-11.344, -7.788, 12.229], [-5.67, -4.726, 12.27], [-3.326, 1.288, 12.169], [-4.503, -1.658, 12.321], [-13.597, -7.076, 13.042], [-7.96, -3.962, 13.132], [-9.228, -6.744, 13.049], [-6.839, -0.884, 13.07], [-14.624, -9.659, 13.06], [-2.014, -0.69, 13.138], [-20.16, -10.052, 14.968], [-20.866, -7.459, 14.893], [-18.285, -7.962, 14.922], [-21.908, -12.053, 14.769], [-22.602, -9.536, 14.972], [-23.66, -14.137, 14.873], [-24.468, -11.508, 14.886], [-25.387, -16.24, 15.056], [-26.254, -13.713, 14.894], [-30.641, -15.18, 15.061], [-28.054, -15.708, 14.758], [-32.53, -17.345, 14.872], [-29.834, -17.803, 14.628], [-21.156, -8.92, 17.16], [-18.58, -9.426, 17.16], [-19.355, -6.873, 17.117], [-22.994, -11.037, 17.127], [-20.401, -11.503, 17.13], [-24.802, -13.086, 17.126], [-25.604, -10.559, 17.108], [-26.638, -15.175, 17.136], [-27.383, -12.602, 17.146], [-28.495, -17.212, 17.112], [-29.248, -14.724, 17.185], [-30.308, -19.294, 17.071], [-31.085, -16.781, 17.111], [-22.318, -7.939, 19.281], [-19.715, -8.399, 19.281], [-17.112, -8.859, 19.281], [-24.143, -10.008, 19.281], [-21.54, -10.468, 19.281], [-25.968, -12.078, 19.281], [-23.365, -12.538, 19.281], [-27.793, -14.148, 19.281], [-25.19, -14.608, 19.281], [-29.618, -16.217, 19.281], [-27.016, -16.677, 19.281], [-31.444, -18.287, 19.281], [-28.841, -18.747, 19.281], [-20.064, -9.932, 21.468], [-20.842, -7.402, 21.468], [-18.239, -7.862, 21.468], [-21.889, -12.002, 21.468], [-22.667, -9.472, 21.468], [-23.714, -14.071, 21.468], [-24.492, -11.542, 21.468], [-25.54, -16.141, 21.468], [-26.317, -13.611, 21.468], [-30.745, -15.221, 21.468], [-28.142, -15.681, 21.468], [-32.571, -17.291, 21.468], [-29.968, -17.75, 21.468]]}, "notes_on_the_results": {"warnings": ["By PET-MAD's energies of known phases, these two would react, by 0.44 eV an atom. This is their contact before any new phase has grown."]}, "run_times": ["search of a film's placings with PET-MAD (106 atoms): 76 s on 16 vCPUs (AMD EPYC).", "r²SCAN+rVV10 relaxation of a slab, 5 runs (52 to 106 atoms): 74 to 429 s each on 16 vCPUs (AMD EPYC, Intel Xeon)."]}